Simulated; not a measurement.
{"formula": "CdGa4Sb4S", "space_group": "R3m", "property": "surface energy and band edges", "of": {"face": "(0 1 -1 20)", "terminations": ["half a plane of CdS, with Ga4Sb4 at 1.95 Å beneath it as cut", "half a plane of CdS, with Ga4Sb4 at 0.19 Å beneath it as cut"]}, "method": {"name": "r²SCAN+rVV10 on a slab", "program": "dft", "known_error": "In our r²SCAN tests on ten faces, ionisation energies were 0.8 eV too low on average and up to 1.7 (MgO and ZnO), and seven faces' affinities 0.4 eV off on average and up to 1.2; the surface energy is untested."}, "notes": ["The band edges given are the crystal's own.", "The surface stress is rough: in our test on one face of a metal, it went from 0.8 to 1.9 N/m with the mesh and the thickness.", "The cut leaves half of one plane on each side, and a face that ends in a whole plane can have very different values.", "The cut breaks 5.4 Ga–Sb (2.63 to 2.65 Å), 1.2 Cd–Sb (2.77 Å), 0.8 Cd–S (2.63 Å) and 0.4 Ga–S (2.31 Å) bonds per nm², for the two new faces together.", "The slab's two sides differ, so its energy and stress are their means, and any pair of numbers is in the order of the terminations.", "The slab is bare and stoichiometric. A learned potential (PET-OMat) chose its cut and starting positions, from which r²SCAN+rVV10 relaxed it, with its middle held. A reconstruction may have been missed.", "The remaining notes are on the crystal's structure and ground state.", "The ground state's two gaps alone don't show whether spin–orbit coupling has inverted the bands.", "With spin–orbit coupling a gap in r²SCAN+rVV10 is usually too narrow, unless the bands are inverted, so it needn't be nearer the real one than the gap without."], "caution": "Some of these results are doubtful; see the notes after them.", "values": {"mean_surface_energy_J_per_m2": 0.69, "ionisation_energy_eV": [4.69, 4.63], "electron_affinity_eV": [4.28, 4.22], "work_function_eV": [4.46, 4.4], "mean_tensile_surface_stress_averaged_over_directions_N_per_m": 0.4, "outer_atoms_move_out_from_slab_middle_A": [{"Cd": -0.69, "S": 0.0}, {"Cd": -0.49, "S": 0.05}]}, "structure": {"cell": {"a": 4.289, "c": 52.38}, "sites": [["Cd", "3a", 0, 0, 0], ["Ga", "3a", 0, 0, 0.1961], ["Ga", "3a", 0, 0, 0.3946], ["Ga", "3a", 0, 0, 0.5969], ["Ga", "3a", 0, 0, 0.7952], ["Sb", "3a", 0, 0, 0.1455], ["Sb", "3a", 0, 0, 0.5463], ["Sb", "3a", 0, 0, 0.7446], ["Sb", "3a", 0, 0, 0.9471], ["S", "3a", 0, 0, 0.3504]], "relaxed_in": "r²SCAN+rVV10", "starting_structure": "a calculated one, made by putting other elements into a structure from the Materials Project or the Crystallography Open Database and relaxing it with the learned potential PET-OMat", "slab": {"atoms": 160, "thickness_A": 17.1, "surface_cell": {"a": 4.29, "b": 60.6, "gamma": 90.0}}}, "ground_state": {"method": "r²SCAN+rVV10", "program": "dft", "energy_above_hull_meV_per_atom": 8, "magnetic_order": "none"}, "notes_on_the_results": {"notes": ["The slab has next to no gap, because its faces have states of their own or charge passes between them. Moments or a larger reconstruction could open a gap and lower the energy.", "HSE06 wasn't run on this slab, and so gives no band edges, but it gives the crystal a gap of 0.76 eV.", "The values leave out spin–orbit coupling, which takes the crystal's gap from 0.41 to 0.19 eV, and can move both band edges. If it inverts the bands, the real face may have states that cross the gap.", "Another cut of this face gives 0.66 J/m², as the mean of its two sides.", "The remaining notes are on the crystal's structure and ground state.", "In r²SCAN+rVV10, a gap as narrow as this crystal's is often half the real one, or less."]}, "run_times": {"this_property": ["The learned potential PET-OMat, first guess at the structure, which DFT may not use (10 atoms): 7 s on 4 vCPUs (Intel Xeon).", "The learned potential PET-OMat, screening and relaxations of candidate slabs, 5 runs (at most 128 atoms): from 20 s (1 face) to 6.9 min (14 faces) on 16 vCPUs (AMD EPYC), summing to 12 min.", "r²SCAN+rVV10 relaxation in a fixed cell, 6 runs (cell with vacuum): from 77 s (50 atoms, 6 k-points, 4 steps) to 8.1 min (100 atoms, 9 k-points, 4 steps) on 16 vCPUs (AMD EPYC), summing to 21 min.", "r²SCAN+rVV10 relaxation in a fixed cell (160 atoms, 9 k-points, cell with vacuum, 6 steps): 12 min on 32 vCPUs (AMD EPYC).", "r²SCAN+rVV10 single point, 32 runs: from 10 s (10 atoms, 112 k-points) to 20 min (100 atoms, 28 k-points, cell with vacuum) on 16 vCPUs, summing to 1.9 h.", "r²SCAN+rVV10 single point, 3 runs (10 atoms): from 57 s (98 k-points) to 1.9 min (140 k-points) on 4 vCPUs (Intel Xeon), summing to 4.0 min.", "r²SCAN+rVV10 single point, 2 runs (160 atoms, 13 k-points, cell with vacuum): 8.6 to 11 min each on 32 vCPUs (AMD EPYC).", "r²SCAN+rVV10 single point with band energies, 2 runs (80 atoms, cell with vacuum): 4.1 min (7 k-points, bands at 15 k-points) and 4.8 min (8 k-points, bands at 17 k-points) on 16 vCPUs (AMD EPYC).", "r²SCAN+rVV10 single point with band energies, 2 runs (10 atoms, bands at 1 k-point): 23 s (64 k-points) and 28 s (100 k-points) on 4 vCPUs (Intel Xeon).", "r²SCAN+rVV10 single point with band energies (160 atoms, 13 k-points, bands at 15 k-points, cell with vacuum): 19 min on 32 vCPUs (AMD EPYC).", "HSE06 single point with band energies (10 atoms, 64 k-points, bands at 2 k-points): 46 s on 16 vCPUs (AMD EPYC).", "HSE06 single point (50 atoms, 3 k-points, cell with vacuum): 26 min on 16 vCPUs (AMD EPYC).", "HSE06 single point (50 atoms, 4 k-points, cell with vacuum): 35 min on 32 vCPUs (AMD EPYC).", "Together these used 94 vCPU-hours.", "These runs were for 10 cuts of its faces together."]}}